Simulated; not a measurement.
{"formula": "KCaAs", "space_group": "P4/nmm", "property": "refractive index and optical absorption", "method": {"name": "r²SCAN+rVV10 by independent particles, moved to HSE06's gap, without excitons, local fields, phonons or spin–orbit coupling", "program": "dft", "known_error": "In our tests on 54 crystals with direct gaps over 1.2 eV, it missed the refractive index measured below the gap by 3% on average, while Abbe numbers were about a quarter too high, and absorption near the edge was often only half the measured."}, "notes": ["The onsets share the error of HSE06's gap. In our tests on 150 semiconductors to which it gave 1 to 4 eV, HSE06 missed the measured gap by 0.3 eV on average, and was up to about 1 eV too narrow in ionic ones.", "The remaining notes are on the crystal's structure and ground state.", "The gap in r²SCAN+rVV10 is typically 20 to 30% too narrow, by our tests."], "structure": {"origin_choice": 2, "cell": {"a": 5.075, "c": 7.631}, "sites": [["K", "2c", 0.25, 0.25, 0.3754], ["Ca", "2a", 0.75, 0.25, 0], ["As", "2c", 0.25, 0.25, 0.806]], "relaxed_in": "r²SCAN+rVV10", "starting_structure": "a calculated one, made by putting other elements into a structure from the Materials Project or the Crystallography Open Database and relaxing it with the learned potential PET-OMat"}, "values": {"refractive_index_at_long_wavelengths": 2.36, "electronic_permittivity": 5.58, "refractive_index_at_589_nm": 2.69, "refractive_index_at_589_nm_by_polarisation": {"across c": 2.71, "along c": 2.65}, "birefringence_at_long_wavelengths": 0.047, "birefringence_at_589_nm": 0.053, "abbe_number": null, "onset_of_direct_absorption_at_1_per_μm_eV": 2.42, "onset_above_band_gap_eV": 0.28, "onset_of_direct_absorption_at_10_per_μm_eV": 2.81, "direct_absorption_at_589_nm_per_μm": 0, "efficiency_of_an_ideal_solar_cell_0.5_μm_thick_by_direct_absorption_percent": 12.1}, "ground_state": {"method": "r²SCAN+rVV10", "program": "dft", "energy_above_hull_meV_per_atom": 0, "magnetic_order": "none"}, "notes_on_the_results": {"notes": ["Every transition is moved up by 0.25 eV, which makes the least direct gap 2.34 eV, as in HSE06. The band gap in HSE06 is 2.14 eV, and without phonons nothing is absorbed between the two.", "The transition across r²SCAN+rVV10's least direct gap, at Γ, is forbidden or nearly so: its Kane energy 2|p|²/m is under 0.01 eV. The first transition at that point whose mean Kane energy is 1 eV or more lies 0.06 eV higher.", "Some polarisation reaches 1 per μm at 2.41 eV, and at 2.58 eV all of them do, a spread of 0.17 eV. By axis, it is first reached at 2.41 eV across c and 2.58 eV along c.", "Up to 9 eV, the mean ε₂, smoothed by 0.1 eV, has peaks of 11 at 3.8 eV, 9.2 at 4.6 eV and 2.4 at 7.5 eV.", "The mean index rises by 0.4318 from 656 to 486 nm, for an Abbe number of 3.9, which doesn't count, since the crystal absorbs at or near those wavelengths.", "Sunlight (AM1.5G) offers 11.7 mA/cm² above the band gap of 2.14 eV, of which a film 500 nm thick on a mirror, with no reflection at its front, absorbs 7.2 by direct transitions. With only the radiative loss of a perfect absorber with that gap, a film's efficiency would be 12.1%."]}, "run_times": {"this_property": ["HSE06 single point with band energies (6 atoms, 75 k-points, bands at 7 k-points): 10 s on 16 vCPUs (AMD EPYC).", "r²SCAN+rVV10 single point with independent-particle optics (6 atoms, 96 k-points, 48-point k-mesh for the optics, 79 bands, k·p interpolation between the k-points): 23 s on 4 vCPUs (AMD EPYC).", "r²SCAN+rVV10 single point with independent-particle optics (6 atoms, 96 k-points, 1 k-point for the optics, 23 empty bands): 12 s on 4 vCPUs (AMD EPYC).", "Together these used 5.0 vCPU-minutes."]}}